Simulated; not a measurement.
{"formula": "AuZn5", "space_group": "Cm", "property": "optical response and colour of a metal", "method": {"name": "r²SCAN", "program": "dft", "known_error": "In our tests on 21 metals, its reflectance near 633 nm missed the measured one by 4 percentage points in the median, but by 19 to 28 in copper, TiN and AuAl₂, and in an earlier test by 38 in VN."}, "notes": ["The spectrum is that of independent particles, without local fields or spin–orbit coupling. The free electrons' damping isn't calculated, but taken as 0.1 eV. The transitions between bands are smeared by 0.1 eV, and their lifetimes, which would smooth peaks and dips, are left out.", "A reflectance is a flat surface's at normal incidence, and the colour is that of its mirror reflection in daylight. They and ε are means over polarisations. The film is free-standing and has that mean ε, and the sunlight is AM1.5G. The sphere is far smaller than the wavelength, and a value for a range is a mean over photon energy.", "The lowest plasmon is taken as the first energy at which ε₁ rises through zero with an ε₂ under 2, or under 5 if that zero is sharp. The strongest peak of energy loss can lie far higher. Over 8 eV ε₁ often grazes zero, so the plasmon can be many eV wide, and another zero could have counted. Its energy hasn't been tested against measurement."], "caution": "The crystal's structure or ground state is in some doubt; see the notes after the results.", "structure": {"cell": {"a": 9.839, "b": 2.845, "c": 6.45, "beta": 102.65}, "sites": [["Au", "2a", 0, 0, 0], ["Zn", "2a", 0.0581, 0, 0.6081], ["Zn", "2a", 0.334, 0, 0.6674], ["Zn", "2a", 0.3925, 0, 0.288], ["Zn", "2a", 0.6723, 0, 0.3392], ["Zn", "2a", 0.723, 0, 0.9448]], "relaxed_in": "r²SCAN", "starting_structure": "a calculated one from the Alexandria database"}, "values": {"unscreened_plasma_energy_of_free_electrons_eV": 7.67, "least_unscreened_plasma_energy_over_polarisations_eV": 7.34, "polarisation_of_plasmon_and_onset": "none, as they are those of the mean ε", "lowest_plasmon_eV": 12.44, "interband_onset_eV": null, "reflectance_percent": {"450 nm": 76, "550 nm": 72, "633 nm": 71, "650 nm": 71}, "permittivity_at_633_nm": {"ε1": -15, "ε2": 38}, "interband_ε2": {"0.5 eV": 66, "0.75 eV": 48, "1 eV": 31, "1.25 eV": 30, "1.5 eV": 35, "2 eV": 36, "3 eV": 15, "5 eV": 2.6}, "plasmonic_quality_−ε1/ε2_at_633_nm": 0.4, "colour_CIELAB": {"L*": 88, "a*": 0, "b*": -3, "C*": 3}, "sunlight_absorbed_by_an_opaque_piece_percent": 25, "daylight_through_a_10_nm_film_percent": 10, "width_of_hyperbolic_range_eV": 0.0, "absorption_of_a_small_sphere_in_water_um2_per_um3": {"400 to 700 nm": 7.2, "700 to 1350 nm": 3.3}, "mean_interband_ε2_from_800_to_2500_nm": 39}, "ground_state": {"method": "r²SCAN", "program": "dft", "energy_above_hull_meV_per_atom": 31, "magnetic_order": "none"}, "notes_on_the_results": {"notes": ["The free electrons' plasma energy is 7.67 eV (8.0 at 48° from c, 7.7 at 35° from a and 7.3 along b). With the transitions between bands, the lowest plasmon lies at 12.44 eV, where the mean ε₁ rises through zero and ε₂, with the free electrons' part, is 1.2.", "Up to 8 eV, the mean ε₂ of the transitions between bands has a local peak of 40 at 1.8 eV. It is already over 1 at 0.3 eV, the lowest energy that is looked at, so no onset is given. A clear window, in which it stays under 1 just above the plasmon, is looked for only where the plasmon lies under 5 eV.", "At 633 nm, depending on the polarisation, the reflectance runs from 68 to 74%, a contrast of 5 points by the unrounded values.", "The absorption of a small sphere of it in water has no strong, clear peak between 0.5 and 5 eV, but rises to 124 μm² per μm³ by 5 eV. The sphere's plasmon needs ε₁ near −3.5 and a small ε₂.", "The remaining notes are on the crystal's structure and ground state.", "Another structure of this formula, one from Alexandria in space group P-62m, lies 29 meV per atom below the crystal."]}, "run_times": {"this_property": ["r²SCAN single point with independent-particle optics (6 atoms, 768 k-points, 69 bands, k·p interpolation between the k-points): 2.7 min on 4 vCPUs (Intel Xeon)."]}}